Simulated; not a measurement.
{"formula": "ZrTi2Ni4Sb4", "space_group": "I-42m", "property": "refractive index and optical absorption", "method": {"name": "r²SCAN by independent particles, moved to HSE06's gap, without excitons, local fields, phonons or spin–orbit coupling", "program": "dft", "known_error": "In our tests on 54 crystals with direct gaps over 1.2 eV, it missed the refractive index measured below the gap by 3% on average, while Abbe numbers were about a quarter too high, and absorption near the edge was often only half the measured."}, "notes": ["If p, d or f levels of Sb form a band edge, spin–orbit coupling mixes them, which can brighten a weak or forbidden transition, though not one that parity forbids.", "The onsets share the error of HSE06's gap. In our tests on eight compounds of Cr, Fe, Co or Ni without moments, HSE06's gap was always wider than the measured one, by 0.5 to 2.3 eV, about as much as it lay above plain r²SCAN's.", "Coordinates of k are in the reciprocal axes of the conventional cell."], "caution": "The crystal's structure or ground state is in some doubt; see the notes after the results.", "values": {"refractive_index_at_long_wavelengths": 4.28, "electronic_permittivity": 18.3, "refractive_index_at_589_nm": 4.89, "refractive_index_at_589_nm_by_polarisation": {"across c": 4.97, "along c": 4.73}, "birefringence_at_long_wavelengths": 0.034, "birefringence_at_589_nm": 0.24, "abbe_number": null, "onset_of_direct_absorption_at_1_per_μm_eV": 1.42, "onset_above_band_gap_eV": 0.48, "onset_of_direct_absorption_at_10_per_μm_eV": 1.67, "direct_absorption_at_589_nm_per_μm": 57, "efficiency_of_an_ideal_solar_cell_0.5_μm_thick_by_direct_absorption_percent": 19.1}, "structure": {"cell": {"a": 5.954, "c": 11.733}, "sites": [["Zr", "2a", 0, 0, 0], ["Ti", "4d", 0, 0.5, 0.25], ["Ni", "8i", 0.2408, 0.2408, 0.1328], ["Sb", "4c", 0, 0.5, 0], ["Sb", "4e", 0, 0, 0.2635]], "relaxed_in": "r²SCAN", "starting_structure": "a calculated one from the Open Quantum Materials Database"}, "ground_state": {"method": "r²SCAN", "program": "dft", "energy_above_hull_meV_per_atom": 11, "magnetic_order": "none"}, "notes_on_the_results": {"notes": ["Every transition is moved up by 0.23 eV, which makes the least direct gap 1.39 eV, as in HSE06. The band gap in HSE06 is 0.94 eV, and without phonons nothing is absorbed between the two.", "The transition across r²SCAN's least direct gap, at a point near k = (0.3, 0, 0.83), is weak: its Kane energy 2|p|²/m is 0.01 eV, as a mean over polarisations (0.01 across c and 0.03 along c). The first transition at that point whose mean Kane energy is 1 eV or more lies 0.66 eV higher.", "The polarisations' onsets lie close together: their spread, from where one reaches 1 per μm to where all do, is 0.01 eV.", "Up to 8 eV, the mean ε₂, smoothed, has a peak of 28 at 1.9 eV.", "Light of 589 nm lies above the direct gap, so the index there is the real part of a complex one, which we haven't tested and which can change fast with the wavelength. The mean index doesn't rise from 656 nm to 486, where it is 5.64 and 3.85, so it has no Abbe number.", "Sunlight (AM1.5G) offers 51.4 mA/cm² above the band gap of 0.94 eV, of which a film 500 nm thick on a mirror, with no reflection at its front, absorbs 32.3 by direct transitions. With only the radiative loss of a perfect absorber with that gap, a film's efficiency would be 19.1%. With so indirect a gap a real film also absorbs with a phonon's help, as silicon does, and could be far more efficient.", "The remaining notes are on the crystal's structure and ground state.", "Without spin–orbit coupling, a narrow gap in r²SCAN of a compound of Sb, Te, Hg or Tl can be too wide as well as too narrow."]}, "run_times": {"this_property": ["HSE06 single point with band energies (11 atoms, 75 k-points, bands at 8 k-points): 71 s on 16 vCPUs (AMD EPYC).", "r²SCAN single point with independent-particle optics, 2 runs (11 atoms, 147 k-points): 29 s (1 k-point for the optics, 51 empty bands) and 7.7 min (77 empty bands) on 4 vCPUs (AMD EPYC).", "Together these used 51 vCPU-minutes."]}}